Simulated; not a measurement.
{"formula": "Ti5VGa2", "space_group": "P-4m2", "property": "magnetic ground state among collinear orders", "method": {"name": "r²SCAN", "program": "dft", "known_error": "On metals of V to Ni other than oxides and halides in our tests, it told rightly whether a magnet has a net moment or is an antiferromagnet in 82 of 96, made strong magnets' net moments 14% too large on average, and gave moments to 13 of 22 that have no magnetic order. Its competing phases and elements may have used any of our builds. Put on one zero, their energies agreed within 0.13 meV per atom in nine of ten, but about one magnetic run in fifty ended in another state."}, "notes": ["The moments are spins alone, and a site's is that within a sphere whose radius is about 0.4 of its atom's shortest bond.", "A label such as Ti1 counts that element's sites, in the structure's order.", "Plain r²SCAN's moments in the antiferromagnetic metals that we tested were about right where the measured ones are large, but 1 to 2 μB too high where those are about 2 μB or less. Plain r²SCAN also gives moments, small or large, to many metals that have no magnetic order."], "caution": "Some of these results are doubtful; see the notes after them.", "structure": {"cell": {"a": 5.029, "c": 5.028}, "sites": [["Ti", "1a", 0, 0, 0], ["Ti", "4k", 0.2485, 0.5, 0.2559], ["V", "1d", 0, 0, 0.5], ["Ga", "2g", 0, 0.5, 0.7502]], "relaxed_in": "r²SCAN", "starting_structure": "a calculated one from the Open Quantum Materials Database"}, "values": {"magnetic_order": "antiferromagnetic", "kind_of_order_is_decided_in_this_method": true, "net_moment_μB_per_formula_unit": 0.0, "site_moments_μB": {"Ti1": [0.5, -0.5], "Ti2": [0.55, -0.55, 0.0], "V": [1.51, -1.51]}, "list_of_orders": [{"order": "the ground state's order (spins opposed in none of the Ti2–Ti2 pairs at 2.50 Å, all at 2.52 Å, all of the Ti1–V pairs at 2.52 Å and all of the Ti2–V pairs at 3.06 Å)", "energy_meV_per_magnetic_atom": -34}, {"order": "spins opposed in none of the Ti2–Ti2 pairs at 2.50 Å, all at 2.52 Å and all of the Ti2–V pairs at 3.06 Å (0.6 μB on only 2/5 of the Ti)", "energy_meV_per_magnetic_atom": -6.6}, {"order": "spins opposed in none of the Ti2–Ti2 pairs at 2.50 Å, none at 2.52 Å, all of the Ti1–V pairs at 2.52 Å and all of the Ti2–V pairs at 3.06 Å", "energy_meV_per_magnetic_atom": 0}]}, "ground_state": {"method": "r²SCAN", "program": "dft", "energy_above_hull_meV_per_atom": 33}, "notes_on_the_results": {"notes": ["By their coarse meshes of k-points, the list's energies can be several meV off.", "Spins are opposed in 1/3 of the V–V pairs at 5.03 Å and in 2/3 at 7.11 Å. The spins form alternating (100) layers, 5.0 Å apart.", "This is the lowest state found from 12 collinear starts. The list's distances and energies, per V, are from rougher runs with fewer k-points, on the structure relaxed from parallel spins. With the two compared states relaxed and with the full k-points, this state lies 40 meV per V below the state that parallel spins led to. Some spins of a parallel start turned over by themselves, so there is no relaxed parallel state to compare with. The list leaves out further states, from +2.2 up.", "In its magnetic order, a distortion strains the crystal by up to 0.4%, which is averaged out in the structure that is given."]}}